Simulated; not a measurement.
{"formula": "Li6CrF12", "space_group": "R-3", "property": "refractive index and optical absorption", "method": {"name": "r²SCAN by independent particles, moved to HSE06's gap, without excitons, local fields, phonons or spin–orbit coupling", "program": "dft", "known_error": "In our tests on 54 crystals with direct gaps over 1.2 eV, it missed the refractive index measured below the gap by 3% on average, while Abbe numbers were about a quarter too high, and absorption near the edge was often only half the measured."}, "notes": ["The onsets share the error of HSE06's gap. In our tests on eight compounds of Cr, Fe, Co or Ni without moments, HSE06's gap was always wider than the measured one, by 0.5 to 2.3 eV, about as much as it lay above plain r²SCAN's."], "structure": {"cell": {"a": 8.737, "c": 8.576}, "sites": [["Li", "18f", -0.0044, 0.221, 0.6098], ["Cr", "3a", 0, 0, 0], ["F", "18f", 0.0027, 0.1631, 0.8826], ["F", "18f", -0.0039, 0.2115, 0.382]], "relaxed_in": "r²SCAN", "starting_structure": "a calculated one from the Alexandria database"}, "values": {"refractive_index_at_long_wavelengths": 2.4, "electronic_permittivity": 5.77, "refractive_index_at_589_nm": 1.7, "refractive_index_at_589_nm_by_polarisation": {"across c": 1.02, "along c": 2.73}, "birefringence_at_long_wavelengths": 0.014, "birefringence_at_589_nm": 1.709, "abbe_number": null, "onset_of_direct_absorption_at_1_per_μm_eV": 1.38, "onset_above_band_gap_eV": 0.04, "onset_of_direct_absorption_at_10_per_μm_eV": 1.46, "direct_absorption_at_589_nm_per_μm": 41, "efficiency_of_an_ideal_solar_cell_0.5_μm_thick_by_direct_absorption_percent": 31.4}, "ground_state": {"method": "r²SCAN", "program": "dft", "energy_above_hull_meV_per_atom": 68, "magnetic_order": "none"}, "notes_on_the_results": {"notes": ["Every transition is moved up by 0.64 eV, which makes the least direct gap 1.36 eV, as in HSE06. The band gap in HSE06 is 1.34 eV, and without phonons nothing is absorbed between the two.", "The transition across r²SCAN's least direct gap, at Γ, is weak: its Kane energy 2|p|²/m is 0.03 eV, as a mean over polarisations (0.04 across c and 0.00 along c). That is summed over the 2 transitions within about 0.03 eV of the lowest. No transition at that point up to 3.0 eV higher has a mean Kane energy of 1 eV.", "The polarisations' onsets lie close together: their spread, from where one reaches 1 per μm to where all do, is 0.03 eV.", "Up to 8 eV, the mean ε₂, smoothed by 0.1 eV, has 6 peaks, of which the lowest in energy and the most prominent are 15 at 1.6 eV, 4.8 at 4.5 eV, 2.1 at 5.7 eV and 3.0 at 7.8 eV.", "Light of 589 nm lies above the direct gap, so the index there is the real part of a complex one, which we haven't tested and which can change fast with the wavelength. The mean index doesn't rise from 656 nm to 486, where it is 1.84 and 0.52, so it has no Abbe number.", "Sunlight (AM1.5G) offers 35.1 mA/cm² above the band gap of 1.34 eV, of which a film 500 nm thick on a mirror, with no reflection at its front, absorbs 32.8. With only the radiative loss of a perfect absorber with that gap, a film's efficiency would be 31.4%.", "The remaining notes are on the crystal's structure and ground state.", "At its size, the gap in r²SCAN is typically 20 to 40% too narrow, by our tests, and can be under half the real one."]}, "run_times": {"this_property": ["HSE06 single point with band energies (19 atoms, 100 k-points, bands at 2 k-points): 69 s on 16 vCPUs (Intel Xeon).", "r²SCAN single point with independent-particle optics (19 atoms, 160 k-points, 110 bands, k·p interpolation between the k-points): 42 s on 4 vCPUs (Intel Xeon).", "r²SCAN single point with independent-particle optics (19 atoms, 160 k-points, 1 k-point for the optics, 29 empty bands): 23 s on 4 vCPUs (Intel Xeon).", "Together these used 23 vCPU-minutes."]}}